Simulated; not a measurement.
{"formula": "Am2TaVO6", "space_group": "P2_1/c", "property": "plasma frequency and Fermi velocity", "method": {"name": "r²SCAN+U (U = 1 eV on V)", "program": "The DFT code and BoltzTraP2 26.3.1", "known_error": "In our tests on 28 metals, its plasma frequencies missed the measured ones by 13% in the median and were mostly too high, most of all in the magnets Fe and FeSn, at 1.7 and 2.6 times the measured."}, "notes": ["BoltzTraP2 interpolated the bands from 603 irreducible k-points. The sums over the Fermi surface are at 300 K, without spin–orbit coupling. The plasma frequency is Drude's, unscreened. All electrons are taken to have one mean free path λ, which isn't calculated. Correlations that make electrons heavier are left out.", "In reality an actinide's 5f bands are much changed by spin–orbit coupling and by correlation, which are left out, so these figures are only a rough guide wherever those bands reach the Fermi level.", "These figures depend on the U, and this method can leave a real Mott insulator metallic.", "These are the figures of the magnetic order that is given, and can change much with that order.", "The remaining notes are on the crystal's structure and ground state.", "Nearly all the compounds of Am from which the hull is built are copies of like elements' compounds, so a missing competing phase is likelier than usual.", "A partly filled 5f shell has several states in r²SCAN, and a calculation can end in one that is up to 0.1 eV per atom above the lowest, with another gap and another ranking of the magnetic orders. An order of the 5f electrons can distort a crystal far more here than it really does: in our tests it strained a cubic one by 3.5%. In our tests against measurement, r²SCAN bound trivalent americium too weakly, by about 0.8 eV for each Am atom, and tetravalent by 0.4. So it can make americium divalent where it really isn't.", "The ground state's moments on americium are the spins alone, without the orbital moments that spin–orbit coupling brings. In trivalent americium, the usual kind, the orbital moment cancels the spin, so americium may really have no moment.", "r²SCAN puts the filled 5f levels of americium too high and the empty ones too low, which can close a gap, and then makes its magnetic order unreliable.", "r²SCAN+U can choose the wrong magnetic order, or give one to a crystal that really has none."], "caution": "The crystal's structure or ground state is in some doubt; see the notes after the results.", "structure": {"cell": {"a": 5.578, "b": 5.714, "c": 9.699, "beta": 124.8}, "sites": [["Am", "4e", 0.2601, 0.0476, 0.7513], ["Ta", "2a", 0, 0, 0], ["V", "2d", 0.5, 0, 0.5], ["O", "4e", 0.1586, 0.0244, 0.2427], ["O", "4e", 0.2384, 0.7125, 0.0451], ["O", "4e", 0.3307, 0.1951, 0.0402]], "relaxed_in": "r²SCAN+U (U = 1 eV on V)", "starting_structure": "a guess, made by putting other elements into another crystal's structure, with its cell estimated from like compounds, by learned potentials and a fit to DFT's volumes"}, "values": {"plasma_frequency_eV": 0.57, "rms_fermi_velocity_1e5_m_per_s": 0.44, "resistivity_times_mean_free_path_1e-16_ohm_m2": 70.0, "lowest_plasma_frequency_eV": 0.53, "highest_plasma_frequency_eV": 0.65, "resistivity_times_mean_free_path_along_best_axis_1e-16_ohm_m2": 57.0, "resistivity_times_mean_free_path_along_worst_axis_1e-16_ohm_m2": 80.5, "spin_polarisation_of_current_percent": 100}, "ground_state": {"method": "r²SCAN+U", "program": "dft", "energy_above_hull_meV_per_atom": 0, "magnetic_order": "ferrimagnetic"}, "notes_on_the_results": {"notes": ["The plasma frequency is 0.65 eV normal to the ab plane, 0.54 along a and 0.53 along b, with a root mean square of 0.57.", "The resistivity times λ is 57.0 × 10⁻¹⁶ Ω m² at 3° from the normal to the ab plane, 77.6 along b and 80.5 at 3° from a, with a harmonic mean of 70.0.", "The mean plasma frequency is 0.57 eV for the majority spin and 0.02 eV for the minority spin, which add in squares. In these sums the two spins have 0.81 and 0.00 states per eV and atom. With one relaxation time, the current's spin polarisation is 100%, in favour of the majority spin.", "The remaining notes are on the crystal's structure and ground state.", "The crystal's relaxation began in space group I4/m with 10 atoms in the primitive cell, and didn't keep that symmetry.", "The lowest calculated mixture of competing phases rests on the fitted energy of V, with which that metal's compounds are usually off by 0.1 eV for each of its atoms, and seldom by over 0.3. Alloys and other metal-rich compounds of V are left out in r²SCAN+U, and one of them might lower the mixture.", "Against the structure on which the magnetic orders were first compared, the lowest one's relaxation strains the crystal by up to 1.6% and shifts atoms by up to 0.52 Å.", "The crystal comes out as a metal with its U, which suits insulators: a U favours moments, and an order of charges or orbitals that would open a gap can be missed."]}, "run_times": {"this_property": ["r²SCAN+U single point with band energies, 6 runs (20 atoms, 500 k-points, spin-polarised): from 3.5 min (bands at 302 k-points) to 7.4 min (bands at 301 k-points) on 16 vCPUs (Intel Xeon), summing to 28 min.", "BoltzTraP2, band interpolation and Boltzmann transport, 3 runs (20 atoms, 18 bands): from 5 s (237 irreducible k-points) to 6 s (603 irreducible k-points) on 4 vCPUs (Intel Xeon), summing to 17 s.", "Together these used 7.5 vCPU-hours."]}}